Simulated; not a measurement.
{"formula": "CoSnF6·6H2O", "space_group": "P-1", "property": "refractive index and optical absorption", "method": {"name": "r²SCAN+U+rVV10 by independent particles, moved to HSE06's gap, without excitons, local fields, phonons or spin–orbit coupling", "program": "dft", "known_error": "We have no test on magnets, and in our tests on 54 other crystals with direct gaps over 1.2 eV, it missed the refractive index measured below the gap by 3% on average."}, "notes": ["In a magnet one shift for all transitions is crude, and those within an ion's own shell, which colour many such crystals, are missing.", "The onsets share the error of HSE06's gap. In our tests on 44 magnetic insulators of 3d metals, HSE06 missed the measured gap, mostly an edge of absorption, by 0.7 eV on average, and was usually too wide.", "The remaining notes are on the crystal's structure and ground state.", "In our tests on oxides, the gap in r²SCAN with a U missed measured ones by 0.5 eV on average, and was about as often too wide as too narrow.", "r²SCAN+U+rVV10 can choose the wrong magnetic order, or give one to a crystal that really has none.", "With a U, an order of the d orbitals can distort a crystal far more than it really does."], "caution": "The crystal's structure or ground state is in some doubt; see the notes after the results.", "values": {"refractive_index_at_long_wavelengths": 1.42, "electronic_permittivity": 2.0, "refractive_index_at_589_nm": 1.42, "refractive_index_at_589_nm_by_polarisation": {"at 35° from a": 1.41, "at 34° from c": 1.42, "at 58° from c": 1.44}, "birefringence_at_long_wavelengths": 0.024, "birefringence_at_589_nm": 0.024, "abbe_number": 72, "onset_of_direct_absorption_at_1_per_μm_eV": 6.12, "onset_above_band_gap_eV": 1.96, "onset_of_direct_absorption_at_10_per_μm_eV": 8.09, "direct_absorption_at_589_nm_per_μm": 0, "efficiency_of_an_ideal_solar_cell_0.5_μm_thick_by_direct_absorption_percent": 0.0}, "structure": {"cell": {"a": 6.407, "b": 6.476, "c": 6.582, "alpha": 96.93, "beta": 95.45, "gamma": 95.29}, "sites": [["Co", "1a", 0, 0, 0], ["Sn", "1h", 0.5, 0.5, 0.5], ["O", "2i", 0.0537, 0.8994, 0.6993], ["O", "2i", 0.1138, 0.2974, 0.9481], ["O", "2i", 0.3036, 0.9356, 0.1], ["H", "2i", 0.0534, 0.1775, 0.4037], ["H", "2i", 0.1682, 0.3147, 0.8175], ["H", "2i", 0.1854, 0.8383, 0.6835], ["H", "2i", 0.189, 0.4029, 0.0538], ["H", "2i", 0.3134, 0.8139, 0.1723], ["H", "2i", 0.4081, 0.0461, 0.1699], ["F", "2i", 0.2498, 0.3373, 0.5757], ["F", "2i", 0.3275, 0.573, 0.2597], ["F", "2i", 0.4303, 0.7521, 0.6684]], "relaxed_in": "r²SCAN+U+rVV10 (U = 2.3 eV on Co)", "starting_structure": "a calculated one from the Materials Project"}, "ground_state": {"method": "r²SCAN+U+rVV10", "program": "dft", "energy_above_hull_meV_per_atom": 0, "magnetic_order": "ferromagnetic", "kind_of_order_is_decided_in_this_method": false}, "notes_on_the_results": {"notes": ["Every transition is moved up by 0.89 eV, which makes the least direct gap 4.23 eV, as in HSE06. The band gap in HSE06 is 4.16 eV, and without a phonon or the flip of a spin nothing is absorbed between the two.", "The transition across r²SCAN+U+rVV10's least direct gap, at Γ, is forbidden or nearly so: its Kane energy 2|p|²/m is under 0.01 eV. No transition at that point up to 3.0 eV higher has a mean Kane energy of 1 eV.", "Direct absorption that is under 1 per μm, but can still matter in a thick piece, begins at the least direct gap of 4.23 eV.", "Some polarisation reaches 1 per μm at 6.03 eV, and at 6.37 eV all of them do, a spread of 0.34 eV. The first polarisation lies at 33° from a and the last at 56° from b, 90° apart.", "Up to 11 eV, the mean ε₂, smoothed by 0.1 eV, has peaks of 0.22 at 6.9 eV and 1.6 at 8.9 eV.", "The remaining notes are on the crystal's structure and ground state.", "The crystal's relaxation began in space group R-3 with 26 atoms in the primitive cell, and didn't keep that symmetry.", "The magnetic order is undecided, since the lowest states are too close to rank with confidence."]}, "run_times": {"this_property": ["HSE06 single point with band energies (26 atoms, 3×3×3 k-mesh, bands at 7 k-points, spin-polarised): 39 s on 16 vCPUs (AMD EPYC).", "r²SCAN+U+rVV10 single point with independent-particle optics (26 atoms, 168 k-points, 84-point k-mesh for the optics, 132 bands, k·p interpolation between the k-points, spin-polarised): 87 s on 16 vCPUs (AMD EPYC).", "r²SCAN+U+rVV10 single point with independent-particle optics (26 atoms, 168 k-points, 1 k-point for the optics, 43 empty bands, spin-polarised): 2.4 min on 16 vCPUs (AMD EPYC).", "Together these used 72 vCPU-minutes."]}}